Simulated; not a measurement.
{"conductor": "W (bcc)", "boundary": "Σ17 (334)[1-10] symmetric tilt boundary", "disorientation_deg": 61.9, "series": ["The resistance of grain boundaries in W (bcc): symmetric tilt about [1-10]", "The resistance of the Σ17 (334)[1-10] symmetric tilt boundary in cubic conductors"], "method": "Landauer transmission at zero bias between two semi-infinite perfect crystals, from plane-wave PAW DFT in our DFT code, in r²SCAN, PBEsol, LAK (the meta-GGA of Lebeda, Aschebrock and Kümmel) and PBEsol+SOC (with spin–orbit coupling), all on one structure. The junction's potential comes from a slab of 92 atoms, with about 15 Å or more of each crystal, k-points that span 38 Å or more, a Gaussian smearing of 0.1 eV and no search for lower electronic states. Each crystal's potential comes from a bulk run of its own. The plane waves fade out smoothly around 330 eV in r²SCAN, 330 eV in PBEsol, 570 eV in LAK and 330 eV in PBEsol+SOC. The conductance per area, G, is averaged over the electrons' energies at 300 K, with the atoms at rest, and is summed over 628 inequivalent k-points in r²SCAN, which the program refined. With G₁ and G₂ the perfect crystals' ballistic conductances, the specific resistance is 1/G − (1/G₁ + 1/G₂)/2, a formula that takes the arriving electrons' directions to be randomised. 1 fΩ m² is 10⁻¹⁵ Ω m². In r²SCAN, PBEsol, LAK and PBEsol+SOC we left out the program's second self-consistent run, at 300 K and on refined k-points.", "structure_found_by": "The clean boundary is flat, ordered and at 0 K. 4,415 trials on interatomic potentials, ranked by the learned potential PET-MAD, proposed its forms. r²SCAN relaxed the best in a periodic bicrystal, whose boundaries are about 13 Å apart, and this is the lowest that ended soundly, or the simplest that ties with it. It was then set between two perfect crystals at r²SCAN's lattice, which were held at the offset of that bicrystal's grains, and r²SCAN relaxed the 20 Å between them again, in a slab with about 7 Å or more of each.", "tests": "On 15 ordered grain boundaries in 11 conductors, 25 Å of each crystal in the slab changed the resistance by at most 0.5%. Relaxing a region about 10 Å thicker around each of those boundaries changed its resistance by at most 2%. As a second code, SIESTA with TBtrans repeated 200 of our smaller ordered boundaries in PBEsol, on the same structures and by the same formula. Of those, 95 had a guest, and 183 were drawn at random. It gave no result on 2 more. Our DFT code's whole resistance differed from SIESTA's by a median 1.3%, and by at most 20%.", "lab_check": "This method missed its lab check. As a share of what measured polycrystals show for each boundary crossed, which is itself uncertain by up to twofold, the median resistance of clean coincidence boundaries was about 90% in Al, 20% in Cu and 20% in Ni. Against less certain measurements it was about 50% in Au and 80% in Mo. Aluminium's coherent twin resisted 9 times as much as in its one measurement, in each of two programs. Earlier studies by this method missed too, as real boundaries in bulk metals resisted more than the calculated ones.", "doubts": ["Some of these results are doubtful; see the notes after them."], "results": {"r²SCAN": {"specific_resistance_fOhm_m2": 1.33, "conductance_per_fOhm_m2": 0.397, "perfect_crystal's_ballistic_conductance_per_fOhm_m2": 0.842, "percent_of_channels_reflected": 52.9, "program's_estimate_of_the_k_sum's_error_in_the_conductance_percent": 0.8}, "PBEsol": {"specific_resistance_fOhm_m2": 1.16, "conductance_per_fOhm_m2": 0.4459, "perfect_crystal's_ballistic_conductance_per_fOhm_m2": 0.927, "percent_of_channels_reflected": 51.9, "program's_estimate_of_the_k_sum's_error_in_the_conductance_percent": 0.7}, "LAK": {"specific_resistance_fOhm_m2": 1.7, "conductance_per_fOhm_m2": 0.3269, "perfect_crystal's_ballistic_conductance_per_fOhm_m2": 0.733, "percent_of_channels_reflected": 55.4, "program's_estimate_of_the_k_sum's_error_in_the_conductance_percent": 0.8}, "PBEsol+SOC": {"specific_resistance_fOhm_m2": 1.37, "conductance_per_fOhm_m2": 0.3796, "perfect_crystal's_ballistic_conductance_per_fOhm_m2": 0.789, "percent_of_channels_reflected": 51.9, "program's_estimate_of_the_k_sum's_error_in_the_conductance_percent": 0.8}}, "range_across_methods_as_percent_of_their_mean": 38.2, "resistivity_that_one_such_boundary_across_a_line_every_10_nm_would_add_uOhm_cm": {"r²SCAN": 13.3, "PBEsol": 11.6, "LAK": 17.0, "PBEsol+SOC": 13.7}, "copper_calculated_likewise": {"boundary": "Σ5 (210)[001] symmetric tilt boundary", "specific_resistance_fOhm_m2": {"r²SCAN": 0.142, "PBEsol": 0.14, "LAK": 0.146}, "this_boundary's_over_that": {"r²SCAN": 9.4, "PBEsol": 8.3, "LAK": 12}}, "the_boundary": {"about": "In r²SCAN, for the clean boundary in the periodic bicrystal. A bond joins atoms within 3.83 Å. An atom is disturbed if its neighbours lie, as a root mean square, over a tenth of the shortest bond from their places in either grain.", "lattice_constants_A": [3.169, 3.169, 3.169], "energy_J_m2": 2.607, "excess_volume_A3_per_A2": 0.29, "repeat's_area_A2": 29.3, "the_boundary's_plane_is": "no mirror or glide plane", "disturbed_atoms_per_nm2": 27.3, "net_bonds_missing_per_nm2": 13.7, "shortest_distances_A": {"bicrystal": {"W–W": 2.45}, "bulk": {"W–W": 2.74}}}, "its_electrons": {"method": "r²SCAN", "percent_reflected_at_0.15_eV_below_the_Fermi_level_at_it_and_0.15_eV_above": [52, 53, 55], "least_and_most_Bader_charge_e": {"between_the_crystals": {"W": [-0.25, 0.13]}, "in_the_lower_crystal": {"W": 0.01}}}, "structure": {"repeat_in_the_plane_A": [[4.4816, 0.0, 0.0], [2.2408, 6.533, 0.0]], "lower_crystal": {"fills_the_heights_below_A": 3.477, "vectors_A": [[-4.4816, 0.0, 0.0], [2.2408, -6.533, 0.0], [0.0, 2.6901, 0.5435]], "atoms_A": [["W", 1.12, 2.061, 6.466]]}, "atoms_between_A": [["W", 1.12, 1.685, 3.752], ["W", 5.602, 4.369, 4.296], ["W", 3.361, 0.531, 4.833], ["W", 3.361, 3.218, 5.379], ["W", 3.361, 5.914, 5.918], ["W", 1.12, 2.065, 6.473], ["W", 5.602, 4.761, 6.999], ["W", 3.361, 0.922, 7.565], ["W", 3.361, 3.61, 8.097], ["W", 3.361, 6.314, 8.656], ["W", 1.12, 2.451, 9.208], ["W", 5.602, 5.136, 9.676], ["W", 3.361, 1.335, 10.319], ["W", 3.361, 3.976, 10.776], ["W", 1.12, 0.197, 11.391], ["W", 1.12, 2.799, 12.0], ["W", 5.602, 5.525, 12.189], ["W", 3.361, 1.495, 13.415], ["W", 3.361, 4.163, 13.414], ["W", 5.602, 5.174, 14.611], ["W", 1.12, 2.487, 14.839], ["W", 3.361, 6.432, 15.421], ["W", 3.361, 3.651, 16.011], ["W", 3.361, 1.002, 16.488], ["W", 5.602, 4.83, 17.134], ["W", 1.12, 2.145, 17.612], ["W", 3.361, 6.004, 18.155], ["W", 3.361, 3.3, 18.709], ["W", 3.361, 0.618, 19.25], ["W", 5.602, 4.459, 19.816], ["W", 1.12, 1.764, 20.337], ["W", 3.361, 5.616, 20.892], ["W", 3.361, 2.924, 21.437], ["W", 3.361, 0.241, 21.978], ["W", 5.602, 4.082, 22.513], ["W", 1.12, 1.399, 23.058]], "upper_crystal": {"fills_the_heights_above_A": 23.333, "vectors_A": [[4.4816, 0.0, 0.0], [-2.2408, 6.533, 0.0], [0.0, -2.6901, 0.5435]], "atoms_A": [["W", 5.602, 4.472, 19.801]]}}, "notes_on_the_results": {"doubts": ["In the transmission's longer slab r²SCAN leaves a force of 0.12 eV/Å on a relaxed atom."]}, "run_times": ["r²SCAN relaxation between two leads, in our DFT code (62 atoms): 13 s on one H100.", "r²SCAN transmission in our DFT code (92 atoms): 76 s on one H100.", "PBEsol transmission in our DFT code (92 atoms): 81 s on one H100.", "LAK transmission in our DFT code (92 atoms): 85 s on one H100.", "PBEsol+SOC transmission in our DFT code (92 atoms): 292 s on one H100."]}